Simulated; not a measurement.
{"formula": "KNaPdTe2", "space_group": "Cmc2_1", "property": "electric field gradients and quadrupole couplings", "method": {"name": "r²SCAN+rVV10", "program": "dft", "known_error": "In our tests on 74 crystals, 83 quadrupole couplings of various elements lay typically 10% from the measured ones, and within 25% four times in five, though small ones can be far off."}, "notes": ["The gradients are for atoms at rest. Vzz is the tensor's principal value of largest size. A coupling is the size of eQVzz/h, for the isotope's tabulated quadrupole moment Q (Stone, IAEA, INDC(NDS)-0833, 2021). A site's number counts its element's sites in the structure's order.", "Spin–orbit coupling is left out, which can move the gradients at and beside Te. In our tests it moved some heavy elements' by next to nothing, and Bi's in Bi₂Se₃ by over half.", "The remaining notes are on the crystal's structure and ground state.", "Without spin–orbit coupling, a narrow gap in r²SCAN+rVV10 of a compound of Sb, Te, Hg or Tl can be too wide as well as too narrow."], "structure": {"cell": {"a": 4.004, "b": 12.109, "c": 12.216}, "sites": [["K", "4a", 0, 0.172, 0], ["Na", "4a", 0, 0.4429, 0.2222], ["Pd", "4a", 0, 0.138, 0.3418], ["Te", "4a", 0, 0.2744, 0.7281], ["Te", "4a", 0, 0.4479, 0.956]], "relaxed_in": "r²SCAN+rVV10", "starting_structure": "a calculated one, made by putting other elements into a structure from the Materials Project or the Crystallography Open Database and relaxing it with the learned potential PET-OMat"}, "values": {"sites": {"K": {"Vzz_1e21_V_per_m2": 0.85, "asymmetry": 0.79, "isotope": "39K", "quadrupole_coupling_size_MHz": 1.24, "highest_NQR_line_MHz": 0.683}, "Na": {"Vzz_1e21_V_per_m2": -0.68, "asymmetry": 0.8, "Vzz_axis": "towards a neighbouring Te", "isotope": "23Na", "quadrupole_coupling_size_MHz": 1.7, "highest_NQR_line_MHz": 0.938}, "Pd": {"Vzz_1e21_V_per_m2": null}, "Te1": {"Vzz_1e21_V_per_m2": -27.6, "asymmetry": 0.08}, "Te2": {"Vzz_1e21_V_per_m2": -31.0, "asymmetry": 0.02}}}, "ground_state": {"method": "r²SCAN+rVV10", "program": "dft", "energy_above_hull_meV_per_atom": 24, "magnetic_order": "none"}, "notes_on_the_results": {"notes": ["In 10²¹ V/m², Vzz comes out as −2.06 (asymmetry 0.69) at Pd. That isn't given as a value, since it's what is left of large parts that cancel, on which our codes have disagreed."]}, "run_times": {"this_property": ["r²SCAN+rVV10 single point with electric field gradients (10 atoms, 162 k-points): 37 s on 4 vCPUs (Intel Xeon)."]}}